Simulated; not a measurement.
{"formula": "PbAlO(BO3)", "space_group": "Pnma", "property": "the elastic constants, and the bulk, shear and Young's moduli", "method": {"name": "small strains, starting from the crystal as relaxed in revTPSS", "program": "VASP 6.6.1", "run_in": "revTPSS", "as_run": ["VASP strained the relaxed crystal, in revTPSS."], "by_quantity": ["bulk modulus: revTPSS, Hill's mean"], "in_general": "The cell is strained slightly along each independent direction, its atoms are relaxed, and the elastic constants are read from the stresses, in the ground state's own method and magnetic order. The moduli are Hill's means for a dense polycrystal at 0 K. They say how a perfect crystal gives at first, and nothing of when it yields or breaks. Our DFT code, VASP or ABINIT gives the forces and stresses, and our own scripts fit the constants to them. Outside our DFT code they also relax the atoms, and they correct VASP's stress for its cutoff."}, "notes": ["VASP strained the relaxed crystal, in revTPSS."], "caution": "Some of these results are doubtful; see the notes after them.", "structure": {"cell": {"a": 6.932, "b": 5.762, "c": 8.126}, "sites": [["Pb", "4c", 0.0587, 0.25, 0.362], ["Al", "4a", 0, 0, 0], ["B", "4c", 0.2708, 0.25, 0.7568], ["O", "4c", 0.1671, 0.25, 0.9022], ["O", "4c", 0.3993, 0.25, 0.3898], ["O", "8d", 0.175, 0.5429, 0.1836]], "relaxed_in": "revTPSS", "starting_structure": "a measured one from the Crystallography Open Database"}, "values": {"bulk_modulus_in_GPa": 79, "shear_modulus_in_GPa": 49, "Young's_modulus_in_GPa": 121}, "notes_on_the_results": {"notes": ["Elastic constants in GPa (atoms relaxed under strains of about 1%, x along a and y in the plane of a and b): C₁₁ = 78.1, C₁₂ = 32.2, C₁₃ = 82.6, C₂₂ = 227, C₂₃ = 67.2, C₃₃ = 148, C₄₄ = 89.4, C₅₅ = 74.3, C₆₆ = 56.7.", "A polycrystal, by Hill's mean: bulk modulus 79.1 GPa, shear modulus 48.7 GPa, Young's modulus 121 GPa, Poisson's ratio 0.24. The crystal is so anisotropic that the mean is only a rough guide, since Reuss's and Voigt's bounds put the shear modulus between 35.3 and 62.1 GPa."]}, "run_times": {"this_calculation": ["The learned potential PET-OMat, finite-difference Hessian to precondition DFT's relaxation, 7 runs (28 atoms): 10 to 12 s each on 4 vCPUs, summing to 80 s.", "VASP, revTPSS relaxation in a fixed cell for the elastic constants, 7 runs (28 atoms, 72 k-points): from 8.9 min (3 steps) to 35 min (4 steps) on 16 vCPUs (AMD EPYC), summing to 2.2 h.", "Together these used 35 vCPU-hours."]}}